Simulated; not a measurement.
{"formula": "Ca2CuFeO3S", "space_group": "P4/nmm", "property": "vacancy", "of": {"defect": "O vacancy", "site": ["O", "4f", 0.75, 0.25, 0.2877], "charge": 0}, "method": {"name": "r²SCAN supercell, relaxed in a fixed cell", "program": "dft", "known_error": "In 25 pure metals the vacancy's energy was 0.3 eV from the measured one on average and up to 1.1 eV off, and O's in twelve oxides 0.8 eV and up to 1.9; no alloy or metallic compound was checked, and of magnetic compounds only two oxides, whose O vacancies were 0.3 and 0.9 eV too high."}, "notes": ["It is in an antiferromagnetic supercell of 128 atoms that repeats every 10.7 Å.", "In the compound the chemical potential of O is at most its element's, and wherever it is lower, the vacancy costs less by as much.", "Only the neutral defect was calculated, though in a crystal with a gap a charged one may cost less.", "An element's sites are numbered in the order in which the structure lists them.", "The remaining notes are on the crystal's structure and ground state.", "r²SCAN can choose the wrong magnetic order, or give one to a crystal that really has none."], "caution": "The crystal's structure or ground state is in some doubt; see the notes after the results.", "structure": {"origin_choice": 2, "cell": {"a": 3.8, "c": 14.951}, "sites": [["Ca", "2c", 0.25, 0.25, 0.1894], ["Ca", "2c", 0.25, 0.25, 0.4137], ["Cu", "2a", 0.75, 0.25, 0], ["Fe", "2c", 0.25, 0.25, 0.6893], ["O", "2c", 0.25, 0.25, 0.5629], ["O", "4f", 0.75, 0.25, 0.2877], ["S", "2c", 0.25, 0.25, 0.9027]], "relaxed_in": "r²SCAN", "starting_structure": "a calculated one from the Materials Project"}, "values": {"formation_energy_with_its_atom_put_in_its_element_eV": 4.52, "the_same_with_no_atom_moved_eV": 4.98, "element_as": "O₂ molecules", "change_of_net_moment_muB": 0.0}, "ground_state": {"method": "r²SCAN", "program": "dft", "energy_above_hull_meV_per_atom": 15, "magnetic_order": "antiferromagnetic"}, "notes_on_the_results": {"notes": ["Of the sites that DFT relaxed, the cheapest is O2.", "Relaxing moves the nearest atoms: 2 Fe by 0.01 Å inwards. The distances that shorten by 0.4 Å or more, to under 3.6 Å, are 1 O–O from 3.80 to 3.07 Å and 6 O–O from 3.80 to 3.35 Å.", "The crystal's gap in r²SCAN is 1.07 eV, and the vacancy leaves 2.0 electrons in it, about 0.3 eV above the valence band.", "The vacancy is set against the supercell relaxed without it, which lies 0.15 eV under the undistorted crystal. A learned potential (PET-OMat) finds the crystal itself ready to distort, as DFT does, so DFT started from the undistorted crystal. Other minima weren't looked for, and one may be lower. Also relaxed: O1, 0.71 eV higher (its largest move is O's 0.19 Å and its highest filled level lies about 0.7 eV above the valence band).", "The remaining notes are on the crystal's structure and ground state.", "Without a U, the gap in r²SCAN of a compound with moments on an open d shell can be several times too narrow."]}, "run_times": {"this_property": ["The learned potential PET-OMat, relaxations of a supercell with a vacancy (127 atoms, 2 defect positions): 3.3 min on 16 vCPUs (AMD EPYC).", "r²SCAN relaxation in a fixed cell, 3 runs (4 k-points, spin-polarised): from 1.8 min (128 atoms, 5 steps) to 4.6 min (127 atoms, 8 steps) on 16 vCPUs (Intel Xeon), summing to 8.9 min.", "r²SCAN single point, 4 runs (spin-polarised): from 23 s (32 atoms, 32 k-points) to 3.9 min (127 atoms, 8 k-points) on 16 vCPUs, summing to 9.3 min.", "r²SCAN single point (32 atoms, 16 k-points, spin-polarised): 40 s on 4 vCPUs (Intel Xeon).", "Together these used 5.8 vCPU-hours.", "Its runs, timed or not, include those on the perfect crystal, but not any shared ones behind its element's energy."]}}